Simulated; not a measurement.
{"formula": "In3AlP4", "space_group": "P-43m", "property": "point defect", "of": {"defect": "Pr on In's site"}, "method": {"name": "r²SCAN supercell at one k-point, searched from several starting structures in PBEsol, corrected for its size, and set against HSE06's band edges, with the 4f electrons of Pr held in the core, as many as Pr³⁺ has", "program": "VASP 6.6.1, with our DFT code for the band edges and the permittivity, and pydefect 0.10.1 for the correction", "known_error": "This sort of defect wasn't checked systematically, but donors' levels deeper than 0.1 eV were 0.4 eV from measured ones on average, and anion vacancies' 0.6 eV; any level at which the 4f shell of Pr gains or loses an electron is missing, and so is any charge that needs one; formation energies were 0.5 eV off for Schottky and Frenkel pairs, nearly all in halides, and a like calculation of neutral oxygen vacancies was 0.8 eV off."}, "notes": ["The 4f electrons of Pr are held in the core, so any band edge, level or trapping that they would bring is left out.", "The remaining notes are on the crystal's structure and ground state.", "The gap in r²SCAN is typically 20 to 30% too narrow, by our tests."], "caution": "Some of these results are doubtful; see the notes after them.", "structure": {"cell": {"a": 5.793}, "sites": [["In", "3c", 0, 0.5, 0.5], ["Al", "1a", 0, 0, 0], ["P", "4e", 0.2386, 0.2386, 0.2386]], "relaxed_in": "r²SCAN", "starting_structure": "a calculated one from the Alexandria database"}, "values": {"host_band_gap_eV": 2.0, "stable_charges": [0], "transition_levels": [], "formation_energy_with_fermi_level_at_valence_band_top_eV": {"+1": 2.33, "0": 1.96, "-1": 4.61}, "formation_energy_with_fermi_level_in_mid_gap_eV": 1.96, "growth_for_these_energies": {"favours_the_defect": "most", "chemical_potentials_from_elements_at_0_K_eV": {"Pr": -2.77, "In": 0.0}, "in_equilibrium_with": ["the phases into which the crystal would decompose, in its place", "solid AlP from the Materials Project", "solid PrP from the Materials Project"]}}, "ground_state": {"method": "r²SCAN", "program": "our DFT code", "energy_above_hull_meV_per_atom": 9, "magnetic_order": "none"}, "notes_on_the_results": {"notes": ["Charges from +2 to −2 were calculated, in a supercell of 48 atoms whose images lie 10.0 Å apart. There, at one mean-value k-point, away from Γ, VASP relaxed 14 defect structures with PBEsol, and then, with r²SCAN, the best at each charge that the defect held. A relaxation stops, often at its first step in the second functional, once it is predicted to gain under 4 meV more in the first or 8 meV in the second, and that gain is counted. One that runs out of steps may have up to 50 meV left. The size correction (after Kumagai and Oba) uses a static permittivity of 11.7.", "Aligned by the mean electrostatic potential, HSE06's valence-band top lies 0.25 eV below r²SCAN's, and its conduction-band bottom 0.06 eV above r²SCAN's, whose gap is 1.69 eV with the supercell's settings. Unless it is said below, a deep level stays put while those edges move, so its depth changes by that edge's shift.", "The defect is neutral at every Fermi level, with no level in the gap. No positive state was found to be stable in the gap (though the crossing (+1/0) lies only 0.37 eV inside the valence band).", "At a charge of 0, it has 4 P at 2.79 Å, where In had 4 P at 2.55 Å.", "These energies put the crystal 9 meV per atom above its competing phases of other formulas, which is within the functional's error, so it is taken as level with them, which narrows the chemical potentials' range or fixes them.", "With the Fermi level at the valence-band top, the formation energy is 2.99 eV at a charge of +2 and 7.16 eV at −2. By these runs those charges are never stable, and in a larger cell the defect may not keep them.", "At a charge of +1 and −1, where it isn't stable, the last carriers may be the band's own, which only so small a cell holds near the defect. An electron that might trap itself beside it wasn't sought. Only the nearest neighbours are listed, so longer bonds may be left out."]}, "run_times": {"this_property": ["Our DFT code, r²SCAN single point (8 atoms, 54 k-points): 5 s on 4 vCPUs (AMD EPYC).", "Our DFT code, HSE06 single point with band energies (8 atoms, 54 k-points, bands at 1 k-point): 16 s on 16 vCPUs (AMD EPYC).", "Our DFT code, r²SCAN single point with band energies (8 atoms, 5×5×5 k-mesh, bands at 4 k-points): 6 s on 4 vCPUs (AMD EPYC).", "Our DFT code, r²SCAN DFPT Γ-point phonons, permittivity and Born charges with their ground state (8 atoms, 5×5×5 k-mesh, further k-points of its own for the field's response): 20 s on 16 vCPUs (AMD EPYC).", "pydefect, finite-size charge corrections, 19 runs: 1 to 3 s each on 4 vCPUs, summing to 35 s.", "Its runs, timed or not, include those on the perfect crystal, and any on an element, but not those behind its hull of competing phases."]}}